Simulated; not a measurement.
{"formula": "Ca8PdAu2", "space_group": "C2/m", "property": "orbital make-up of the electronic states", "method": {"name": "r²SCAN, with Löwdin's projections of the states", "program": "our DFT code", "known_error": "In our tests on 61 crystals, our DFT code and VASP agreed within 0.05 eV on a centre and 1 point on a share nine times in ten, but another choice of orbitals often changes a share by 10 to 60% of itself, and typically moves a centre by 0.1 eV, or by 0.3 for an early metal's d and 0.7 for a metal's p."}, "notes": ["Our DFT code projects the states on free atoms' orbitals, made orthogonal by Löwdin's method, and our own script averages over energy, so counts and shares are approximate.", "A shell's centre is the mean energy of the middle 80% of its filled states, over all its element's atoms, and its marks are the means around their 10% and 90% points. Its count includes its share of the bonds, so a formally empty shell has one too.", "Energies are from the Fermi level, and states are counted down to −12 eV. A shell may have gaps between its marks, so its centre is a mean and needn't be a level. Weight in a distant band can pull a mark far out, and the centre too.", "Densities of states are of both spins, and are converged to about 5%, except beside narrow peaks and in dips. Those at the Fermi level are averaged over about 0.1 eV, so beside a steep edge they take in its tail.", "The rest of the states lies in shells that aren't named, such as most elements' outer s, or in no orbital, as between the atoms. Most metals' empty p shells aren't projected on, so their neighbours' counts and shares take in part of that weight.", "The empty d shell of Ca is projected on for the shares, and not for the counts.", "The d shell of Ca is wide enough to take in part of the neighbours' states, so its weight at the Fermi level can be too high.", "These states are calculated without spin–orbit coupling, which would split Au 5d."], "values": {"filled_shells": {"Pd 4d": {"electrons_per_atom": 9.7, "centre_eV": -2.81, "lower_mark_eV": -3.0, "upper_mark_eV": -2.6}, "Au 5d": {"electrons_per_atom": 9.8, "centre_eV": -4.76, "lower_mark_eV": -4.9, "upper_mark_eV": -4.6}}, "states_at_the_fermi_level_per_eV_per_atom": 0.86, "mean_states_per_eV_per_atom_in_ranges_from_the_fermi_level": {"−1.5 to 0 eV": 0.5, "−0.3 to 0 eV": 0.77, "0 to 0.3 eV": 0.97, "0 to 1.5 eV": 0.8}, "shares_at_the_fermi_level_percent": {"Ca 3d": 60, "Au 5d": 1, "Pd 4d": 1, "the rest": 38}, "states_at_the_fermi_level_per_eV_per_atom_of_its_element": {"Ca 3d": 0.71, "Pd 4d": 0.082, "Au 5d": 0.047}}, "structure": {"cell": {"a": 19.086, "b": 4.953, "c": 7.304, "beta": 105.58}, "sites": [["Ca", "4i", 0.0923, 0, 0.4419], ["Ca", "4i", 0.1666, 0, 0.9691], ["Ca", "4i", 0.2889, 0, 0.6768], ["Ca", "4i", 0.4649, 0, 0.1946], ["Pd", "2a", 0, 0, 0], ["Au", "4i", 0.314, 0, 0.2866]], "relaxed_in": "r²SCAN", "starting_structure": "a calculated one from the Alexandria database"}, "ground_state": {"method": "r²SCAN", "program": "our DFT code", "energy_above_hull_meV_per_atom": 72, "magnetic_order": "none"}, "notes_on_the_results": {"notes": ["Within 1.5 eV of the Fermi level the density of states, per eV and atom and averaged over about 0.1 eV, is highest (1.14) at the upper end of that range. Within 1.5 eV of the Fermi level it is lowest (0.32) at −0.95 eV."]}, "run_times": {"this_property": ["Our DFT code, r²SCAN single point with density of states, 2 runs (11 atoms, 320 k-points, 1,960-point k-mesh for the density of states): 1.7 to 1.9 min each on 16 vCPUs (Intel Xeon).", "Of these, the runs added for the analysis of the shells (methods run: r²SCAN) used 28 vCPU-minutes.", "Of these, the runs added for the analysis of the Fermi level (methods run: r²SCAN) used 30 vCPU-minutes.", "A calculation may also rest on runs that weren't added for it."]}}